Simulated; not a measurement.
{"fragment": "SiF2", "formula": "SiF2", "face": "Mo₃Si(110)", "about": "Part of a network of reactions for the thermal atomic layer deposition of Mo3Si on itself. The slab was cut from the crystal at rev-vdW-DF2's lattice (a = 4.891 Å), and is 6.7 Å thick, with its lowest 44% of atoms held and Si outermost. In rev-vdW-DF2 it had the lowest surface energy of 15 endings of 5 low-index faces that aren't polar, each in its smallest cell, at chemical potentials midway between those of the film's equilibria with its two neighbouring solids. In rev-vdW-DF2's tests of this slab with Cl, CO and an adatom, a finer k-mesh than the energies' moved an energy of adsorption by up to 0.008 eV (0.5%), a wider cell (where the site was the same) by 0.005 eV (0.3%), and more held layers by 0.05 eV (3.1%), where the percentages are of those energies' mean size.", "method": "Plane-wave PAW DFT. rev-vdW-DF2 made the structures and vibrations, from starts that learned potentials proposed, and r²SCAN+rVV10, optB88-vdW and RPBE are single points on those structures. optB88-vdW is close kin to rev-vdW-DF2, so their agreement shows little, and RPBE has no dispersion, so it binds large fragments too weakly. A star marks what is adsorbed. Each fragment is alone in its cell on a clean face, where a film that grows is crowded and rough. Energies are electronic, with no zero-point energy unless they say so. The slab is Mo48Si24, with its lowest 32 atoms held, in a cell of 1.35 nm² by 22.5 Å, with a dipole correction. Its k-mesh is 2×2 shifted for structures and 3×3 shifted for energies, which are extrapolated from a Gaussian smearing of 0.2 eV. Each energy had a search for lower electronic states. rev-vdW-DF2's also tested for a magnet, and the other methods have spin only where it found one. Free molecules and solids were relaxed in rev-vdW-DF2 too, in cells and meshes of their own, and each method has one cutoff for them and the slab. Atoms count as bonded within 1.22 times the sum of their covalent radii plus 0.1 Å, and hollows of different stacking aren't told apart. Wavenumbers are with the slab held still, so by the reduced mass the stretch of a bond to one of its atoms is too low, by up to about half where that atom is much the lighter.", "search": "The learned potential PET-MAD relaxed 112 starts, which were made by docking it at random sites. It then tried 64 changes to the lowest. Another learned potential relaxed 144 more starts. DFT relaxed 5 of the proposed structures.", "known_errors": ["Against 9 binding energies of H, O and small molecules on Ru, Rh and Ir, derived from measurements, the mean absolute error was 0.33 eV (29% of the mean size) in rev-vdW-DF2, 0.49 (43%) in r²SCAN+rVV10, 0.33 (29%) in optB88-vdW and 0.29 (25%) in RPBE. In rev-vdW-DF2, all of them were too strong. RPBE's error is mostly that of NH₃ and two alkanes, which it binds too weakly or not at all. In rev-vdW-DF2, 7 differences between them of over 0.2 eV (0.61 on average) were 25% off, and 100% had the right sign. So rev-vdW-DF2 missed our pass mark (0.2 eV and 25%, with differences under 50% off and 85% right in sign). Trends between faces are barely tested. No measured case had a halogen, a precursor or a large ligand, or was on Mo or a compound.", "A random 75 early fragments were searched again, about three times as hard and from another seed. In rev-vdW-DF2 that found a state over 0.1 eV lower (3% of a mean formation energy) in 6 of them, by at most 0.8 eV. The larger ones among them had had about 50 to 65 starts on PET-MAD, where later ones have 112."], "first_starts_that_became_something_else_on_PET-MAD": {"SiF* + F*": 2}, "adsorption_energy_eV": {"reaction": "SiF2(g) → SiF2*", "rev-vdW-DF2": -1.95, "r²SCAN+rVV10": -2.31, "optB88-vdW": -1.92, "RPBE": -1.55, "range": "0.76 eV, 39% of their mean size (0.39 eV without RPBE)", "signs": "agree"}, "formation_energy_eV": {"reaction": "2 HF(g) + SiH4(g) → SiF2* + 3 H2(g)", "rev-vdW-DF2": -3.04, "r²SCAN+rVV10": -3.16, "optB88-vdW": -3.12, "RPBE": -2.44, "range": "0.72 eV, 24% of their mean size (0.12 eV without RPBE)", "signs": "agree"}, "desorption": {"about": "Whole, by detailed balance with an ideal gas, assuming that every collision sticks with no barrier, on 15 sites a nm². It may react sooner. The adsorbate's atoms vibrate harmonically on a rigid slab, with imaginary modes and those under 50 cm⁻¹ raised to that, which understates the entropy of what is loosely bound.", "°C": [200, 300, 400], "rev-vdW-DF2_zero_point_change_on_adsorbing_eV": 0.05, "free_energy_of_adsorption_at_10_Pa_eV": {"rev-vdW-DF2": [-0.67, -0.42, -0.17], "r²SCAN+rVV10": [-1.03, -0.78, -0.53], "optB88-vdW": [-0.64, -0.39, -0.15], "RPBE": [-0.27, -0.02, 0.22]}, "log10_rate_constant_per_s": {"rev-vdW-DF2": [-3.2, 0.3, 2.6], "r²SCAN+rVV10": [-7.0, -2.9, -0.1], "optB88-vdW": [-2.9, 0.5, 2.8], "RPBE": [1.1, 3.7, 5.6], "range": [8.1, 6.6, 5.7], "range_without_RPBE": [4.1, 3.4, 2.9]}}, "in_rev-vdW-DF2": {"bonded": "Si to 1 Mo and 1 Si", "bonds_to_the_slab_Å": {"Si2–Mo(s)": [2.43], "Si2–Si(s)": [2.5]}, "own_bonds_Å": {"F1–Si2": 1.62, "Si2–F3": 1.62}, "bader_charge_e": -0.13, "bader_charges_e": {"F1": -0.86, "Si2": 1.6, "F3": -0.86}, "work_function_eV": {"clean": 4.7, "with_it": 5.11}, "d_band_centre_of_the_bonded_atoms_when_clean_eV": -0.28, "largest_move_of_a_slab_atom_Å": 0.16, "wavenumbers_cm-1": "40 84 88 172 197 226 369 811 828", "poses_and_their_eV_above_it_on_the_structures_mesh": [["Si to 1 Mo and 1 Si", 0.0], ["Si to 1 Mo and 1 Si", 0.05], ["Si to 1 Mo and 2 Si", 0.35]], "structure_Å": "F1 0.00 0.00 2.77; Si2 -0.89 0.90 1.76; F3 -2.03 1.44 2.77; Mo(s) -0.33 1.70 -0.47; Si(s) -1.92 -0.56 0.02"}, "run_times": ["a search for a fragment's poses with the learned potential PET-MAD (75 atoms): 401 s on 16 vCPUs (AMD EPYC).", "relaxations with a learned potential, and not DFT (75 atoms): 14 s on one shared H100.", "rev-vdW-DF2 relaxation of a slab, 6 runs (72 to 75 atoms): 31 to 138 s each on 16 vCPUs (AMD EPYC, Intel Xeon).", "rev-vdW-DF2 single point on a slab, with a search for lower electronic states, 3 runs (72 to 75 atoms): 19 to 345 s each on 16 vCPUs (AMD EPYC).", "r²SCAN+rVV10 single point on a slab, with a search for lower electronic states, 2 runs (72 to 75 atoms): 95 to 191 s each on 16 vCPUs (AMD EPYC).", "optB88-vdW single point on a slab, with a search for lower electronic states, 2 runs (72 to 75 atoms): 30 to 50 s each on 16 vCPUs (AMD EPYC).", "RPBE single point on a slab, with a search for lower electronic states, 2 runs (72 to 75 atoms): 39 to 41 s each on 16 vCPUs (AMD EPYC).", "rev-vdW-DF2 force constants of an adsorbate by finite differences in the DFT code (75 atoms): 294 s on 16 vCPUs (Intel Xeon)."]}